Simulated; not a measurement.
{"formula": "YMg5", "space_group": "P-62m", "property": "orbital make-up of the electronic states", "method": {"name": "r²SCAN, with Löwdin's projections of the states", "program": "our DFT code", "known_error": "In our tests on 61 crystals, our DFT code and VASP agreed within 0.05 eV on a centre and 1 point on a share nine times in ten, but another choice of orbitals often changes a share by 10 to 60% of itself, and typically moves a centre by 0.1 eV, or by 0.3 for an early metal's d and 0.7 for a metal's p."}, "notes": ["Our DFT code projects the states on free atoms' orbitals, made orthogonal by Löwdin's method, and our own script averages over energy, so counts and shares are approximate.", "A shell's centre is the mean energy of the middle 80% of its filled states, over all its element's atoms, and its marks are the means around their 10% and 90% points. Its count includes its share of the bonds, so a formally empty shell has one too.", "Energies are from the Fermi level, and states are counted down to −17 eV. A shell may have gaps between its marks, so its centre is a mean and needn't be a level. Weight in a distant band can pull a mark far out, and the centre too.", "Densities of states are of both spins, and are converged to about 5%, except beside narrow peaks and in dips. Those at the Fermi level are averaged over about 0.1 eV, so beside a steep edge they take in its tail.", "The d shell of Y is wide enough to take in part of the neighbours' states, so its weight in the filled states and at the Fermi level can be too high."], "caution": "Some of these results are doubtful; see the notes after them.", "structure": {"cell": {"a": 5.769, "c": 5.096}, "sites": [["Y", "1a", 0, 0, 0], ["Mg", "2c", "1/3", "2/3", 0], ["Mg", "3g", 0.382, 0, 0.5]], "relaxed_in": "r²SCAN", "starting_structure": "a calculated one from the Open Quantum Materials Database"}, "values": {"filled_shells": {"Y 4d": {"electrons_per_atom": 2.8, "centre_eV": -1.32, "lower_mark_eV": -3.3, "upper_mark_eV": -0.2}}, "states_at_the_fermi_level_per_eV_per_atom": 0.5, "mean_states_per_eV_per_atom_in_ranges_from_the_fermi_level": {"−1.5 to 0 eV": 0.52, "−0.3 to 0 eV": 0.58, "0 to 0.3 eV": 0.48, "0 to 1.5 eV": 0.68}, "shares_at_the_fermi_level_percent": {"Y 4d": 40, "the rest": 60}, "states_at_the_fermi_level_per_eV_per_atom_of_its_element": {"Y 4d": 1.21}}, "ground_state": {"method": "r²SCAN", "program": "our DFT code", "energy_above_hull_meV_per_atom": 49, "magnetic_order": "none"}, "notes_on_the_results": {"notes": ["Within 1.5 eV of the Fermi level the density of states, per eV and atom and averaged over about 0.1 eV, is highest (1.09) at +1.25 eV. Within 1.5 eV of the Fermi level it is lowest (0.41) at +0.85 eV.", "The rest of the states lies in shells that aren't named, such as most elements' outer s, or in no orbital, as between the atoms. At the Fermi level it is so large that the named shells are a poor description. Most metals' empty p shells aren't projected on, so their neighbours' counts and shares take in part of that weight.", "The remaining notes are on the crystal's structure and ground state.", "Another structure of this formula, one from Alexandria in space group Cmmm, lies 26 meV per atom below the crystal."]}, "run_times": {"this_property": ["Our DFT code, r²SCAN single point with density of states (6 atoms, 7×7×7 k-mesh, 13×13×13 k-mesh for the density of states): 46 s on 4 vCPUs (Intel Xeon)."]}}